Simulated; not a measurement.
{"formula": "FePtSb4", "space_group": "P2/m", "property": "magnetic moments under pressure", "method": {"name": "r²SCAN, from cells of slightly less and more volume with the shape and atoms relaxed, at 0 K", "program": "dft", "known_error": "In our tests of r²SCAN on three strongly magnetic metals, the net moment's fall with pressure was within 12% of the measured one in two of them, but three times too small in YFe₂, and in 29 crystals whose d ln m/d ln V was 1 or more, another meta-GGA found no magnetic order in half, and typically differed by a factor of two in the rest."}, "notes": ["The values leave out spin–orbit coupling.", "The remaining notes are on the crystal's structure and ground state.", "r²SCAN puts the magnetic metals Cr, Fe and Co too low in energy beside many of their compounds, so one that has been made can seem unstable, most of all where that element is among its competing phases.", "r²SCAN can give a metal moments that are too large, or that the real one lacks, and can choose the wrong order."], "values": {"log_moment_slope_with_log_volume": 3.68, "hydrostatic_bulk_modulus_GPa": 86.4}, "structure": {"cell": {"a": 5.486, "b": 3.742, "c": 6.527, "beta": 89.51}, "sites": [["Fe", "1a", 0, 0, 0], ["Pt", "1h", 0.5, 0.5, 0.5], ["Sb", "2m", 0.1927, 0, 0.6466], ["Sb", "2n", 0.2889, 0.5, 0.1314]], "relaxed_in": "r²SCAN", "starting_structure": "a calculated one, made by putting other elements into a structure from the Materials Project or the Crystallography Open Database and relaxing it with the learned potential PET-OMat"}, "ground_state": {"method": "r²SCAN", "program": "dft", "energy_above_hull_meV_per_atom": 52, "magnetic_order": "antiferromagnetic"}, "notes_on_the_results": {"notes": ["With 2% less and more volume (steps of 0.02 in ln V), and the shape and atoms relaxed, in the same magnetic order, the pressure changes by +1.80 and −1.66 GPa, which is a bulk modulus of 86.4 GPa. Each 1% of volume changes a by −0.02%, b by 0.79% and c by 0.23%, and the angles too.", "The integral of the spin density's size, which is 0.34 μB per atom, changes by −7.04% when squeezed and by +7.66% when stretched, so d ln m/d ln V is 3.68."]}, "run_times": {"this_property": ["r²SCAN relaxation in a fixed cell, 9 runs (12 atoms, 336 k-points, spin-polarised): from 36 s to 64 s (both of those: 4 steps) on 16 vCPUs, summing to 6.7 min."]}}